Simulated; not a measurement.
{"formula": "CdSbS2Cl", "space_group": "Pnma", "property": "point defect", "of": {"defect": "Li on Cd's site"}, "method": {"name": "r²SCAN supercell at one k-point, searched from several starting structures in PBEsol, corrected for its size, and set against HSE06's band edges", "program": "VASP 6.6.1, with our DFT code for the band edges and the permittivity, and pydefect 0.10.1 for the correction", "known_error": "Twenty-four acceptors' levels were 0.26 eV from measured ones on average, and mostly too deep; formation energies were 0.5 eV off for Schottky and Frenkel pairs, nearly all in halides, and a like calculation of neutral oxygen vacancies was 0.8 eV off."}, "notes": ["Charges from +1 to −1 were calculated, in a supercell of 60 atoms whose images lie 9.7 Å apart. There, at one mean-value k-point, away from Γ, VASP relaxed eight defect structures with PBEsol, and then, with r²SCAN, the best at each charge that the defect held. A relaxation stops, often at its first step in the second functional, once it is predicted to gain under 4 meV more in the first or 8 meV in the second, and that gain is counted. One that runs out of steps may have up to 50 meV left. The size correction (after Kumagai and Oba) uses a static permittivity of 14 to 63 by axis.", "The remaining notes are on the crystal's structure and ground state.", "The gap in r²SCAN is typically 20 to 30% too narrow, by our tests."], "caution": "Some of these results are doubtful; see the notes after them.", "structure": {"cell": {"a": 9.689, "b": 3.923, "c": 12.589}, "sites": [["Cd", "4c", -0.0029, 0.25, 0.2321], ["Sb", "4c", 0.316, 0.25, 0.9654], ["S", "4c", 0.0516, 0.25, 0.6104], ["S", "4c", 0.2392, 0.25, 0.3324], ["Cl", "4c", 0.431, 0.25, 0.6084]], "relaxed_in": "r²SCAN", "starting_structure": "a measured one from the Crystallography Open Database"}, "values": {"host_band_gap_eV": 2.41, "stable_charges": [0, -1], "transition_levels": [{"charges": "0/-1", "above_valence_band_eV": 0.05, "below_conduction_band_eV": 2.36, "kind": "shallow acceptor"}], "formation_energy_with_fermi_level_at_valence_band_top_eV": {"0": 1.31, "-1": 1.35}, "formation_energy_with_fermi_level_in_mid_gap_eV": 0.15, "growth_for_these_energies": {"favours_the_defect": "most", "chemical_potentials_from_elements_at_0_K_eV": {"Li": -2.83, "Cd": -1.62}, "in_equilibrium_with": ["elemental S", "solid Sb₂S₃ from the Materials Project", "solid LiCl from the Materials Project"]}}, "ground_state": {"method": "r²SCAN", "program": "our DFT code", "energy_above_hull_meV_per_atom": 0, "magnetic_order": "none"}, "notes_on_the_results": {"notes": ["Aligned by the mean electrostatic potential, HSE06's valence-band top lies 0.32 eV below r²SCAN's, and its conduction-band bottom 0.15 eV above r²SCAN's, whose gap is 1.94 eV with the supercell's settings. These values leave out spin–orbit coupling, which narrows the ground state's gap by 0.06 eV. Unless it is said below, a deep level stays put while those edges move, so its depth changes by that edge's shift.", "The level (0/−1) is shallow: no deeper state of its hole was found by a search that began in PBEsol, and a hydrogen-like model with a calculated band mass of 2.2 free-electron masses binds it by roughly 0.049 eV.", "At a charge of −1, it has 2 Cl at 2.38 Å and 2 S at 2.61 to 2.74 Å, where Cd had 2 Cl at 2.60 Å and 4 S at 2.63 to 2.83 Å (of which 2 S are now 3.06 to 3.10 Å away), and lies 0.3 Å off the site.", "Cl₂ is taken as no richer than at 1000 K and 1 bar, and all else is at 0 K. With the Fermi level less than 1.05 eV below the conduction-band bottom its energy is below zero, so it would form until it had pushed the Fermi level back.", "Only the nearest neighbours are listed, so longer bonds may be left out. HSE06 often makes so wide a gap too narrow, by a few tenths of an eV or, in the widest, by over 2 eV, so levels may lie further from one edge or both than is given, and one just inside the true gap may be missed. The edges' error also passes into the formation energies of charged states, and of those with a shallow or localised carrier."]}, "run_times": {"this_property": ["Our DFT code, r²SCAN single point, 2 runs (20 atoms): 15 s (20 k-points) and 27 s (84 k-points) on 4 vCPUs (AMD EPYC).", "Our DFT code, HSE06 single point with band energies (20 atoms, 24 k-points, bands at 3 k-points): 2.1 min on 32 vCPUs (AMD EPYC).", "Our DFT code, r²SCAN single point with band energies (20 atoms, 48 k-points, bands at 4 k-points): 20 s on 4 vCPUs (AMD EPYC).", "Our DFT code, r²SCAN DFPT Γ-point phonons, permittivity and Born charges with their ground state (20 atoms, 40 k-points, further k-points of its own for the field's response): 2.2 min on 16 vCPUs (AMD EPYC).", "pydefect, finite-size charge corrections, 14 runs: 2 to 4 s each on 4 vCPUs (AMD EPYC), summing to 37 s.", "Its runs, timed or not, include those on the perfect crystal, and any on an element, but not those behind its hull of competing phases."]}}